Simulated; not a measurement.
{"formula": "Na2CeO3", "space_group": "C2/m", "property": "orbital make-up of the electronic states", "method": {"name": "r²SCAN, with Löwdin's projections of the states", "program": "our DFT code", "known_error": "In our tests on 61 crystals, our DFT code and VASP agreed within 0.05 eV on a centre and 1 point on a share nine times in ten, but another choice of orbitals often changes a share by 10 to 60% of itself, and typically moves a centre by 0.1 eV, or by 0.3 for an early metal's d and 0.7 for a metal's p."}, "notes": ["Our DFT code projects the states on free atoms' orbitals, made orthogonal by Löwdin's method, and our own script averages over energy, so counts and shares are approximate.", "A shell's centre is the mean energy of the middle 80% of its filled states, over all its element's atoms, and its marks are the means around their 10% and 90% points. Its count includes its share of the bonds, so a formally empty shell has one too.", "What a shell has below the lowest energy that is counted, as in the 2s bands of N, O and F, is left out, so its count can be short.", "Energies are from the valence-band top, and states are counted down to −12 eV. A shell may have gaps between its marks, so its centre is a mean and needn't be a level. Weight in a distant band can pull a mark far out, and the centre too.", "The shares of the highest filled and the lowest empty state are means over any states that are degenerate with them. Those within 0.3 eV can differ, since a flatter band nearby can outweigh that state.", "The rest of the states lies in shells that aren't named, such as most elements' outer s, or in no orbital, as between the atoms. Most metals' empty p shells aren't projected on, so their neighbours' counts and shares take in part of that weight.", "The d shell of Ce is wide enough to take in part of the neighbours' states, so its weight in the filled states can be too high.", "These states are calculated without spin–orbit coupling, which would split Ce 4f.", "The remaining notes are on the crystal's structure and ground state.", "The gap in r²SCAN is typically 20 to 30% too narrow, by our tests."], "structure": {"cell": {"a": 6.02, "b": 10.38, "c": 5.835, "beta": 110.5}, "sites": [["Na", "2a", 0, 0, 0], ["Na", "2d", 0, 0.5, 0.5], ["Na", "4g", 0, 0.3426, 0], ["Ce", "4h", 0, 0.1674, 0.5], ["O", "4i", 0.2128, 0, 0.7231], ["O", "8j", 0.2444, 0.1813, 0.2825]], "relaxed_in": "r²SCAN", "starting_structure": "a calculated one from the Alexandria database"}, "values": {"filled_shells": {"Ce 5d": {"electrons_per_atom": 1.5, "centre_eV": -1.92, "lower_mark_eV": -2.6, "upper_mark_eV": -0.9}, "Ce 4f": {"electrons_per_atom": 0.9, "centre_eV": -0.67, "lower_mark_eV": -1.5, "upper_mark_eV": -0.2}, "O 2p": {"electrons_per_atom": 4.9, "centre_eV": -1.12, "lower_mark_eV": -2.3, "upper_mark_eV": -0.2}}, "shares_within_0.3_eV_of_the_valence_band_top_percent": {"O 2p": 84, "Ce 4f": 8, "Ce 5d": 1, "the rest": 6}, "shares_within_0.3_eV_of_the_conduction_band_bottom_percent": {"Ce 4f": 99, "O 2p": 1}, "shares_of_the_highest_filled_state_percent": {"O 2p": 82, "Ce 4f": 11, "Ce 5d": 1, "the rest": 7}, "shares_of_the_lowest_empty_state_percent": {"Ce 4f": 99}}, "ground_state": {"method": "r²SCAN", "program": "our DFT code", "energy_above_hull_meV_per_atom": 0, "magnetic_order": "none"}, "run_times": {"this_property": ["Our DFT code, r²SCAN single point with density of states (12 atoms, 5×5×5 k-mesh, 1,210-point k-mesh for the density of states): 14 s on 16 vCPUs (AMD EPYC)."]}}